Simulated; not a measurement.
{"material": "β-Ga₂O₃/β-Al₀.₅In₀.₂₅Ga₁.₂₅O₃ on β-Ga₂O₃(−201)", "family": "junctions of β-Ga₂O₃'s alloys", "design": {"substrate": "beta-Ga2O3", "face": "-201", "first": "beta-Ga2O3", "second": "beta-Al0.5In0.25Ga1.25O3"}, "junction": "β-Ga₂O₃/β-Al₀.₅In₀.₂₅Ga₁.₂₅O₃ on β-Ga₂O₃(−201)", "structure": "β-gallia", "substrate": "β-Ga₂O₃", "face": "(−201)", "method": {"program": "dft", "version": "0.2.0 for most permittivities and relaxations of superlattices", "settings": "PAW at 520 eV. Each layer is relaxed in r²SCAN as a strained bulk crystal. Its band edges are those of a dielectric-dependent hybrid, which is PBE0 with its share of exact exchange set once to the inverse of the layer's electronic permittivity in r²SCAN. r²SCAN adds the shifts from a finer k-mesh and from spin–orbit coupling. The potentials at the atoms of an r²SCAN superlattice line up the two layers, whose middles are held while the interfaces relax, and the barriers are the mean of its two interfaces'."}, "check_against_measurements": {"summary": "The barrier for electrons was compared with 10 measured junctions of β-(Al,Ga)₂O₃ on β-Ga₂O₃ (Bhuiyan et al., 2020, 2021 and 2023; Wakabayashi et al., 2018), each a valence offset from photoemission plus measured gaps, with up to 52% Al, which was rounded to eighths. Its mean error was 0.07 eV in a value and 0.12 eV in a change between two junctions, but nine of the ten come from one laboratory and are uncertain by 0.15 to 0.2 eV, and four are on (100), which isn't offered here since its calculated value depends by up to 0.2 eV on where the alloy's cell is cut. The barrier for holes, on which the type of alignment rests, failed its check, and the face's effect, alloys with In or more Al, other substrates and the gaps are unchecked.", "properties": {"barrier for electrons": {"bar": "met", "least_change_taken_as_resolved": "0.2 eV"}}, "failed": {"barrier for holes": "an error in a change of 0.133 eV, against a bar of 0.06 and 0.125 for predicting no change"}}, "warnings": "An alloy is one small ordered cell, the interfaces are undoped, and the atoms don't vibrate. Whether a layer could be grown, or would relax its strain, separate or take another structure, is untested.", "definitions": "The barrier for electrons is the second layer's conduction edge less the first's, and that for holes is the first's valence edge less the second's. Of the four methods, the last is the result, and the only one that the check against measurements speaks of. The substrate only sets the lattice in the plane. Strain is positive under tension, against a lattice that in an alloy is interpolated linearly between calculated ones.", "barriers_from_the_first_layer_into_the_second_eV": {"r²SCAN": {"electrons": 0.277, "holes": -0.233}, "HSE06": {"electrons": 0.233, "holes": -0.235}, "dielectric-dependent hybrid": {"electrons": 0.28, "holes": -0.148}, "that hybrid with spin–orbit coupling": {"electrons": 0.281, "holes": -0.148}}, "calculated_alignment": "staggered (type II)", "layers": [{"material": "β-Ga₂O₃", "is_an_ordered_model_of_an_alloy": false, "strains_along_the_cell_vectors_in_the_plane_percent": [0.0, 0.0], "principal_strains_in_the_plane_percent": [0.0, 0.0], "strain_along_the_growth_percent": -0.01, "mean_bonds_A": {"Ga–O": 1.998, "Ga–O in tetrahedra": 1.844}, "electronic_permittivity_r2scan": 3.77, "share_of_exact_exchange": 0.265, "orbitals_of_the_edges_r2scan": {"valence": {"O 2p": 0.986, "Ga 4p": 0.005, "Ga 3d": 0.007}, "conduction": {"O 2s": 0.318, "O 2p": 0.009, "Ga 4s": 0.66, "Ga 4p": 0.012}}, "gap_eV": {"r²SCAN": 3.023, "HSE06": 4.173, "dielectric-dependent hybrid": 5.05, "that hybrid with spin–orbit coupling": 5.05}, "structure_before_relaxing_A": {"symbols": ["O", "O", "O", "O", "O", "O", "O", "O", "O", "O", "O", "O", "Ga", "Ga", "Ga", "Ga", "Ga", "Ga", "Ga", "Ga"], "cell": [[14.736743, 0.0, 0.0], [0.0, 3.039, 0.0], [3.426622, 0.0, 4.690708]], "positions": [[3.293034, 0.0, 1.017884], [10.661405, 1.5195, 1.017884], [13.059038, 0.0, 1.031956], [5.690666, 1.5195, 1.031956], [8.21748, 0.0, 1.243038], [15.585851, 1.5195, 1.243038], [9.945886, 0.0, 3.44767], [2.577514, 1.5195, 3.44767], [5.104328, 0.0, 3.658752], [12.4727, 1.5195, 3.658752], [14.870332, 0.0, 3.672824], [7.50196, 1.5195, 3.672824], [5.031053, 0.0, 0.028144], [12.399424, 1.5195, 0.028144], [13.132313, 0.0, 4.662564], [5.763942, 1.5195, 4.662564], [14.729686, 0.0, 1.805923], [7.361314, 1.5195, 1.805923], [3.43368, 0.0, 2.884785], [10.802051, 1.5195, 2.884785]]}, "structure_after_relaxing_A": {"symbols": ["O", "O", "O", "O", "O", "O", "O", "O", "O", "O", "O", "O", "Ga", "Ga", "Ga", "Ga", "Ga", "Ga", "Ga", "Ga"], "cell": [[14.736743, 0.0, 0.0], [0.0, 3.039, 0.0], [3.426225, 0.0, 4.690446]], "positions": [[3.297421, 0.0, 1.017088], [10.665793, 1.5195, 1.017088], [13.067988, 0.0, 1.028597], [5.699616, 1.5195, 1.028597], [8.21696, 0.0, 1.236685], [15.585331, 1.5195, 1.236685], [9.946008, 0.0, 3.453761], [2.577637, 1.5195, 3.453761], [5.09498, 0.0, 3.661849], [12.463352, 1.5195, 3.661849], [14.865547, 0.0, 3.673358], [7.497175, 1.5195, 3.673358], [5.039426, 0.0, 0.014017], [12.407798, 1.5195, 0.014017], [13.123541, 0.0, 4.676429], [5.75517, 1.5195, 4.676429], [14.726074, 0.0, 1.811683], [7.357702, 1.5195, 1.811683], [3.436894, 0.0, 2.878763], [10.805266, 1.5195, 2.878763]]}}, {"material": "β-Al₀.₅In₀.₂₅Ga₁.₂₅O₃", "is_an_ordered_model_of_an_alloy": true, "strains_along_the_cell_vectors_in_the_plane_percent": [-0.81, -0.49], "principal_strains_in_the_plane_percent": [-0.81, -0.49], "strain_along_the_growth_percent": 0.56, "mean_bonds_A": {"In–O": 2.13, "Al–O": 1.953, "Ga–O": 1.993, "Ga–O in tetrahedra": 1.844}, "electronic_permittivity_r2scan": 3.59, "share_of_exact_exchange": 0.278, "orbitals_of_the_edges_r2scan": {"valence": {"O 2p": 0.983, "Ga 3d": 0.01}, "conduction": {"O 2s": 0.295, "O 2p": 0.065, "In 5s": 0.135, "Al 3s": 0.076, "Ga 4s": 0.415, "Ga 4p": 0.009}}, "gap_eV": {"r²SCAN": 3.067, "HSE06": 4.171, "dielectric-dependent hybrid": 5.182, "that hybrid with spin–orbit coupling": 5.183}, "structure_before_relaxing_A": {"symbols": ["O", "O", "O", "O", "O", "O", "O", "O", "O", "O", "O", "O", "In", "Al", "Ga", "Al", "Ga", "Ga", "Ga", "Ga"], "cell": [[14.736743, 0.0, 0.0], [0.0, 3.039, 0.0], [3.447411, 0.0, 4.710045]], "positions": [[3.297545, 0.0, 1.02208], [10.665917, 1.5195, 1.02208], [13.063611, 0.0, 1.03621], [5.695239, 1.5195, 1.03621], [8.222989, 0.0, 1.248162], [15.59136, 1.5195, 1.248162], [9.961166, 0.0, 3.461883], [2.592794, 1.5195, 3.461883], [5.120543, 0.0, 3.673835], [12.488915, 1.5195, 3.673835], [14.88661, 0.0, 3.687966], [7.518238, 1.5195, 3.687966], [5.031177, 0.0, 0.02826], [12.399549, 1.5195, 0.02826], [13.152977, 0.0, 4.681785], [5.784605, 1.5195, 4.681785], [14.73769, 0.0, 1.813368], [7.369318, 1.5195, 1.813368], [3.446465, 0.0, 2.896678], [10.814836, 1.5195, 2.896678]]}, "structure_after_relaxing_A": {"symbols": ["O", "O", "O", "O", "O", "O", "O", "O", "O", "O", "O", "O", "In", "Al", "Ga", "Al", "Ga", "Ga", "Ga", "Ga"], "cell": [[14.736743, 0.0, 0.0], [0.0, 3.039, 0.0], [3.454112, 0.0, 4.717903]], "positions": [[3.11031, 0.0, 1.056234], [10.776393, 1.5195, 0.9615], [13.049876, -0.0, 0.972454], [5.741629, 1.5195, 1.210007], [8.310127, 0.0, 1.256267], [15.54212, 1.5195, 1.235841], [10.129218, -0.0, 3.386073], [2.533009, 1.5195, 3.507521], [5.002428, 0.0, 3.795764], [12.593011, 1.5195, 3.669541], [14.956164, -0.0, 3.687212], [7.335273, 1.5195, 3.676792], [5.019824, -0.0, 0.00072], [12.425003, 1.5195, -0.020959], [13.24002, -0.0, 4.690929], [5.64737, 1.5195, 4.727805], [14.694509, -0.0, 1.818486], [7.435745, 1.5195, 1.824459], [3.382413, 0.0, 2.915677], [10.984115, 1.5195, 2.80671]]}}], "superlattice": {"thicknesses_A": {"β-Al₀.₅In₀.₂₅Ga₁.₂₅O₃": 14.2, "β-Ga₂O₃": 14.1}, "atoms_held": [1, 4, 7, 10, 13, 16, 19, 22, 25, 28, 31, 34, 37, 40, 43, 46, 49, 52, 55, 58, 61, 64, 67, 70, 73, 76, 79, 82, 85, 88, 91, 94, 97, 100, 103, 106, 109, 112, 115, 118], "structure_before_relaxing_A": {"symbols": ["O", "O", "O", "O", "O", "O", "O", "O", "O", "O", "O", "O", "O", "O", "O", "O", "O", "O", "O", "O", "O", "O", "O", "O", "O", "O", "O", "O", "O", "O", "O", "O", "O", "O", "O", "O", "In", "In", "In", "Al", "Al", "Al", "Ga", "Ga", "Ga", "Al", "Al", "Al", "Ga", "Ga", "Ga", "Ga", "Ga", "Ga", "Ga", "Ga", "Ga", "Ga", "Ga", "Ga", "O", "O", "O", "O", "O", "O", "O", "O", "O", "O", "O", "O", "O", "O", "O", "O", "O", "O", "O", "O", "O", "O", "O", "O", "O", "O", "O", "O", "O", "O", "O", "O", "O", "O", "O", "O", "Ga", "Ga", "Ga", "Ga", "Ga", "Ga", "Ga", "Ga", "Ga", "Ga", "Ga", "Ga", "Ga", "Ga", "Ga", "Ga", "Ga", "Ga", "Ga", "Ga", "Ga", "Ga", "Ga", "Ga"], "cell": [[14.736743, 0.0, 0.0], [0.0, 3.039, 0.0], [5.904268, 0.0, 28.225047]], "positions": [[3.11031, 0.0, 1.056234], [6.564422, 0.0, 5.774137], [10.018534, 0.0, 10.49204], [10.776393, 1.5195, 0.9615], [14.230505, 1.5195, 5.679403], [2.947874, 1.5195, 10.397306], [13.049876, 0.0, 0.972454], [1.767245, 0.0, 5.690357], [5.221357, 0.0, 10.40826], [5.741629, 1.5195, 1.210007], [9.195741, 1.5195, 5.92791], [12.649853, 1.5195, 10.645813], [8.310127, 0.0, 1.256267], [11.764239, 0.0, 5.97417], [15.218351, 0.0, 10.692073], [0.805377, 1.5195, 1.235841], [4.259489, 1.5195, 5.953744], [7.713601, 1.5195, 10.671647], [10.129218, 0.0, 3.386073], [13.58333, 0.0, 8.103976], [17.037442, 0.0, 12.821879], [2.533009, 1.5195, 3.507521], [5.987121, 1.5195, 8.225424], [9.441233, 1.5195, 12.943327], [5.002428, 0.0, 3.795764], [8.45654, 0.0, 8.513667], [11.910652, 0.0, 13.23157], [12.593011, 1.5195, 3.669541], [16.047123, 1.5195, 8.387444], [4.764492, 1.5195, 13.105347], [14.956164, 0.0, 3.687212], [3.673533, 0.0, 8.405115], [7.127645, 0.0, 13.123018], [7.335273, 1.5195, 3.676792], [10.789385, 1.5195, 8.394695], [14.243497, 1.5195, 13.112598], [5.019824, 0.0, 0.00072], [8.473936, 0.0, 4.718623], [11.928048, 0.0, 9.436526], [18.329271, 1.5195, 28.204088], [1.142372, 1.5195, 4.696944], [4.596484, 1.5195, 9.414847], [13.24002, 0.0, 4.690929], [16.694132, 0.0, 9.408832], [5.411501, 0.0, 14.126735], [5.64737, 1.5195, 4.727805], [9.101482, 1.5195, 9.445708], [12.555594, 1.5195, 14.163611], [14.694509, 0.0, 1.818486], [3.411878, 0.0, 6.536389], [6.86599, 0.0, 11.254292], [7.435745, 1.5195, 1.824459], [10.889857, 1.5195, 6.542362], [14.343969, 1.5195, 11.260265], [3.382413, 0.0, 2.915677], [6.836525, 0.0, 7.63358], [10.290637, 0.0, 12.351483], [10.984115, 1.5195, 2.80671], [14.438227, 1.5195, 7.524613], [3.155596, 1.5195, 12.242516], [13.659757, 0.0, 15.170797], [17.085982, 0.0, 19.861243], [5.775464, 0.0, 24.551689], [6.291386, 1.5195, 15.170797], [9.717611, 1.5195, 19.861243], [13.143836, 1.5195, 24.551689], [8.693581, 0.0, 15.182306], [12.119806, 0.0, 19.872752], [15.546031, 0.0, 24.563198], [16.061952, 1.5195, 15.182306], [4.751434, 1.5195, 19.872752], [8.177659, 1.5195, 24.563198], [3.842553, 0.0, 15.390394], [7.268778, 0.0, 20.08084], [10.695003, 0.0, 24.771286], [11.210924, 1.5195, 15.390394], [14.637149, 1.5195, 20.08084], [18.063374, 1.5195, 24.771286], [5.571601, 0.0, 17.60747], [8.997826, 0.0, 22.297916], [12.424051, 0.0, 26.988362], [12.939973, 1.5195, 17.60747], [16.366198, 1.5195, 22.297916], [19.792423, 1.5195, 26.988362], [15.457316, 0.0, 17.815558], [18.883541, 0.0, 22.506004], [7.573023, 0.0, 27.19645], [8.088945, 1.5195, 17.815558], [11.51517, 1.5195, 22.506004], [14.941395, 1.5195, 27.19645], [10.49114, 0.0, 17.827067], [13.917365, 0.0, 22.517513], [17.34359, 0.0, 27.207959], [17.859511, 1.5195, 17.827067], [6.548993, 1.5195, 22.517513], [9.975218, 1.5195, 27.207959], [15.401762, 0.0, 14.167726], [4.091244, 0.0, 18.858172], [7.517469, 0.0, 23.548618], [8.033391, 1.5195, 14.167726], [11.459616, 1.5195, 18.858172], [14.885841, 1.5195, 23.548618], [8.749134, 0.0, 18.830138], [12.175359, 0.0, 23.520584], [15.601584, 0.0, 28.21103], [16.117506, 1.5195, 18.830138], [19.543731, 1.5195, 23.520584], [8.233213, 1.5195, 28.21103], [10.351667, 0.0, 15.965392], [13.777892, 0.0, 20.655838], [17.204117, 0.0, 25.346284], [17.720038, 1.5195, 15.965392], [6.40952, 1.5195, 20.655838], [9.835745, 1.5195, 25.346284], [13.79923, 0.0, 17.032472], [17.225455, 0.0, 21.722918], [5.914937, 0.0, 26.413364], [6.430859, 1.5195, 17.032472], [9.857084, 1.5195, 21.722918], [13.283309, 1.5195, 26.413364]]}, "structure_after_relaxing_A": {"symbols": ["O", "O", "O", "O", "O", "O", "O", "O", "O", "O", "O", "O", "O", "O", "O", "O", "O", "O", "O", "O", "O", "O", "O", "O", "O", "O", "O", "O", "O", "O", "O", "O", "O", "O", "O", "O", "In", "In", "In", "Al", "Al", "Al", "Ga", "Ga", "Ga", "Al", "Al", "Al", "Ga", "Ga", "Ga", "Ga", "Ga", "Ga", "Ga", "Ga", "Ga", "Ga", "Ga", "Ga", "O", "O", "O", "O", "O", "O", "O", "O", "O", "O", "O", "O", "O", "O", "O", "O", "O", "O", "O", "O", "O", "O", "O", "O", "O", "O", "O", "O", "O", "O", "O", "O", "O", "O", "O", "O", "Ga", "Ga", "Ga", "Ga", "Ga", "Ga", "Ga", "Ga", "Ga", "Ga", "Ga", "Ga", "Ga", "Ga", "Ga", "Ga", "Ga", "Ga", "Ga", "Ga", "Ga", "Ga", "Ga", "Ga"], "cell": [[14.736743, 0.0, 0.0], [0.0, 3.039, 0.0], [5.904268, 0.0, 28.225047]], "positions": [[3.154503, 0.0, 1.09047], [6.564422, 0.0, 5.774137], [10.031625, 0.0, 10.486185], [10.782962, 1.5195, 0.971715], [14.230505, 1.5195, 5.679403], [2.931805, 1.5195, 10.435915], [13.044738, -0.0, 0.977585], [1.767245, 0.0, 5.690357], [5.228099, -0.0, 10.391852], [5.745427, 1.5195, 1.21059], [9.195741, 1.5195, 5.92791], [12.670733, 1.5195, 10.670925], [8.31995, 0.0, 1.275785], [11.764239, 0.0, 5.97417], [15.207173, -0.0, 10.670827], [0.757475, 1.5195, 1.268495], [4.259489, 1.5195, 5.953744], [7.722877, 1.5195, 10.682557], [10.139129, 0.0, 3.396982], [13.58333, 0.0, 8.103976], [16.853669, -0.0, 12.885957], [2.531922, 1.5195, 3.510312], [5.987121, 1.5195, 8.225424], [9.501774, 1.5195, 12.925622], [5.015766, 0.0, 3.806793], [8.45654, 0.0, 8.513667], [11.993638, 0.0, 13.203224], [12.607936, 1.5195, 3.66411], [16.047123, 1.5195, 8.387444], [4.644908, 1.5195, 13.111032], [14.958001, 0.0, 3.705579], [3.673533, 0.0, 8.405115], [7.038076, -0.0, 13.117627], [7.337442, 1.5195, 3.681106], [10.789385, 1.5195, 8.394695], [14.376468, 1.5195, 13.163728], [5.035764, 0.0, -0.010215], [8.473936, 0.0, 4.718623], [11.944511, 0.0, 9.450856], [18.335861, 1.5195, 28.21645], [1.142372, 1.5195, 4.696944], [4.594852, 1.5195, 9.434515], [13.240188, 0.0, 4.707747], [16.694132, 0.0, 9.408832], [5.316472, -0.0, 14.12587], [5.657317, 1.5195, 4.741847], [9.101482, 1.5195, 9.445708], [12.663342, 1.5195, 14.122882], [14.662301, 0.0, 1.858443], [3.411878, 0.0, 6.536389], [6.860315, -0.0, 11.243345], [7.435274, 1.5195, 1.82967], [10.889857, 1.5195, 6.542362], [14.373731, 1.5195, 11.300948], [3.397503, 0.0, 2.947668], [6.836525, 0.0, 7.63358], [10.352691, 0.0, 12.339401], [10.989817, 1.5195, 2.818036], [14.438227, 1.5195, 7.524613], [2.998074, 1.5195, 12.309607], [13.608791, -0.0, 15.139598], [17.085982, 0.0, 19.861243], [5.759242, -0.0, 24.559073], [6.283106, 1.5195, 15.162978], [9.717611, 1.5195, 19.861243], [13.15844, 1.5195, 24.515598], [8.699154, -0.0, 15.175179], [12.119806, 0.0, 19.872752], [15.535002, 0.0, 24.58148], [16.047698, 1.5195, 15.176324], [4.751434, 1.5195, 19.872752], [8.154454, 1.5195, 24.540605], [3.828996, -0.0, 15.375027], [7.268778, 0.0, 20.08084], [10.705101, 0.0, 24.786561], [11.255777, 1.5195, 15.365864], [14.637149, 1.5195, 20.08084], [18.050337, 1.5195, 24.758356], [5.56385, -0.0, 17.601059], [8.997826, 0.0, 22.297916], [12.609249, 0.0, 26.928256], [12.942761, 1.5195, 17.608171], [16.366198, 1.5195, 22.297916], [19.728982, 1.5195, 27.007004], [15.444291, -0.0, 17.803416], [18.883541, 0.0, 22.506004], [7.484067, -0.0, 27.233574], [8.076963, 1.5195, 17.818996], [11.51517, 1.5195, 22.506004], [15.061809, 1.5195, 27.194746], [10.491336, -0.0, 17.809935], [13.917365, 0.0, 22.517513], [17.430232, 0.0, 27.2137], [17.853154, 1.5195, 17.821769], [6.548993, 1.5195, 22.517513], [9.832101, 1.5195, 27.149166], [15.3732, -0.0, 14.171289], [4.091244, 0.0, 18.858172], [7.499986, -0.0, 23.533297], [8.025644, 1.5195, 14.153658], [11.459616, 1.5195, 18.858172], [14.890195, 1.5195, 23.527106], [8.750329, -0.0, 18.814313], [12.175359, 0.0, 23.520584], [15.694721, 0.0, 28.216291], [16.107549, 1.5195, 18.814865], [19.543731, 1.5195, 23.520584], [8.11963, 1.5195, 28.256375], [10.378097, -0.0, 15.929865], [13.777892, 0.0, 20.655838], [17.205277, 0.0, 25.357764], [17.711078, 1.5195, 15.957381], [6.40952, 1.5195, 20.655838], [9.806755, 1.5195, 25.297666], [13.783319, -0.0, 17.002486], [17.225455, 0.0, 21.722918], [5.849711, -0.0, 26.425646], [6.424768, 1.5195, 17.022811], [9.857084, 1.5195, 21.722918], [13.444132, 1.5195, 26.345725]]}}, "run_times": ["r²SCAN relaxation of a strained layer in the DFT code (20 atoms): 19 s on 16 vCPUs (AMD EPYC).", "r²SCAN bands and permittivity of a strained layer in the DFT code (20 atoms): 196 s on 16 vCPUs (AMD EPYC).", "r²SCAN, HSE06, dielectric-dependent hybrid and spin–orbit levels of a strained layer in the DFT code (20 atoms): 56 s on 16 vCPUs (Intel Xeon).", "r²SCAN relaxation of a strained layer in the DFT code (20 atoms): 26 s on 16 vCPUs (AMD EPYC).", "r²SCAN bands and permittivity of a strained layer in the DFT code (20 atoms): 62 s on 16 vCPUs (AMD EPYC).", "r²SCAN, HSE06, dielectric-dependent hybrid and spin–orbit levels of a strained layer in the DFT code (20 atoms): 37 s on 16 vCPUs (AMD EPYC).", "r²SCAN relaxation of the superlattice (120 atoms): 107 s on 16 vCPUs (Intel Xeon)."]}